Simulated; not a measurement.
{"formula": "CaCuGa", "space_group": "Imm2", "property": "relaxed structure and formation energy", "method": {"name": "r²SCAN", "program": "dft", "known_error": "On alloys and other crystals with few anions or none in our tests, it missed measured formation enthalpies by 0.05 eV per atom and volumes by 1.5% on average. Its competing phases and elements may have used any of our builds. Put on one zero, their energies agreed within 0.13 meV per atom in nine of ten, but about one magnetic run in fifty ended in another state."}, "notes": ["A learned potential took the relaxation's first steps, and DFT finished it. No distortion of lower symmetry was looked for, except any that an order of spins or orbitals brings, so the crystal may be unstable against one.", "The hull is built from a list of measured and predicted phases of these elements, in the same method. Most of those were relaxed by a learned potential and then loosely by DFT, which in a few left the potential's cell as it was.", "In our tests the cohesive energies of 22 transition metals missed by 0.4 eV per atom on average, and a compound carries its elements' errors in proportion.", "The states at the Fermi level are averaged over about 0.1 eV.", "A label such as Ca1 counts that element's sites, in the structure's order.", "The formation energy is relative to fcc Ca, fcc Cu and α-Ga."], "values": {"formation_energy_eV_per_atom": -0.382, "energy_above_hull_meV_per_atom": 7, "cohesive_energy_eV_per_atom": 3.32, "band_gap_eV": 0.0, "states_at_fermi_level_per_eV_per_atom": 0.49, "unenhanced_sommerfeld_coefficient_mJ_per_K2_per_mol_of_atoms": 1.15, "density_g_per_cm3": 4.95, "volume_Å3_per_atom": 19.38, "magnetic_order": "none", "dimensions_of_bonding": 3, "is_polar": true, "nearest_neighbours_Å": {"Cu–Ga": 2.54, "Ca–Cu": 2.99, "Ca–Ga": 3.03}, "neighbours": {"Ca1": "6 Ga (4 at 3.03 and 2 at 3.09 Å), 6 Cu (2 at 3.16 and 4 at 3.29 Å) and 4 Ca (2 at 3.62 and 2 at 3.63 Å)", "Ca2": "6 Cu (4 at 3.05 and 2 at 3.07 Å), 6 Ga (2 at 3.14 and 4 at 3.29 Å) and 2 Ca at 3.62 Å", "Ca3": "6 Cu at 2.99 to 3.31 Å, 6 Ga at 3.07 to 3.23 Å and 4 Ca (2 at 3.59, 1 at 3.63 and 1 at 3.70 Å)", "Ca4": "6 Cu at 3.00 to 3.27 Å, 6 Ga at 3.06 to 3.24 Å and 2 Ca at 3.59 Å", "Cu1": "3 Ga (1 at 2.54 and 2 at 2.55 Å), 1 Cu at 2.74 Å and 6 Ca at 2.99 to 3.27 Å", "Cu2 and Cu3": "4 Ga at 2.54 to 2.63 Å and 6 Ca at 3.00 to 3.31 Å", "Ga1 and Ga2": "4 Cu at 2.54 to 2.63 Å and 6 Ca at 3.06 to 3.29 Å", "Ga3": "3 Cu (2 at 2.55 and 1 at 2.58 Å), 1 Ga at 2.67 Å and 6 Ca at 3.03 to 3.23 Å"}, "lowest_mixture_of_other_formulas": [{"formula": "Ca3Cu4Ga2", "space_group": "C2/m", "share_of_atoms": 0.6, "formation_energy_eV_per_atom": -0.309, "structure_is_from": "OQMD"}, {"formula": "Ca2CuGa3", "space_group": "Cm", "share_of_atoms": 0.4, "formation_energy_eV_per_atom": -0.496, "structure_is_from": "Alexandria"}], "energy_above_that_mixture_meV_per_atom": 2}, "structure": {"cell": {"a": 4.43, "b": 21.629, "c": 7.283}, "sites": [["Ca", "2a", 0, 0, 0], ["Ca", "2b", 0, 0.5, 0.1069], ["Ca", "4d", 0, 0.1638, 0.1077], ["Ca", "4d", 0, 0.3308, 0.995], ["Cu", "4d", 0, 0.0634, 0.3902], ["Cu", "4d", 0, 0.2278, 0.7128], ["Cu", "4d", 0, 0.394, 0.387], ["Ga", "4d", 0, 0.1062, 0.7158], ["Ga", "4d", 0, 0.2724, 0.3868], ["Ga", "4d", 0, 0.4383, 0.7167]], "relaxed_in": "r²SCAN", "before_relaxation": {"source": "a calculated one from the Open Quantum Materials Database", "space_group": "Imm2", "cell": {"a": 4.459, "b": 21.644, "c": 7.383}, "sites": [["Ca", "2a", 0, 0, 0], ["Ca", "2b", 0, 0.5, 0.099], ["Ca", "4d", 0, 0.1644, 0.1016], ["Ca", "4d", 0, 0.3309, 0.9948], ["Cu", "4d", 0, 0.0661, 0.3869], ["Cu", "4d", 0, 0.2296, 0.7101], ["Cu", "4d", 0, 0.3957, 0.3837], ["Ga", "4d", 0, 0.1053, 0.7142], ["Ga", "4d", 0, 0.272, 0.3824], ["Ga", "4d", 0, 0.4371, 0.714]]}}, "notes_on_the_results": {"notes": ["The crystal lies 7 meV per atom above another structure of this formula, one built by analogy with a form of EuCuGa, in space group Imm2 too but with its atoms arranged differently. That structure has a formation energy of −0.389 eV per atom and 19.4 Å³ per atom, and is listed with 6 atoms in its primitive cell. On its own mesh of k-points, that structure's gap is zero in r²SCAN.", "No lower state came from starting with parallel or opposed spins."]}, "run_times": {"relaxation_and_ground_state": ["The learned potential PET-MAD, first guess at the structure, which DFT may not use (18 atoms): 5 s on 4 vCPUs (AMD EPYC).", "r²SCAN single point, 2 runs (18 atoms): 47 s (96 k-points, light settings) and 48 s (36 k-points, spin-polarised) on 4 vCPUs (Intel Xeon).", "r²SCAN single point, 10 runs (18 atoms): from 10 s to 47 s (both of those: 96 k-points, spin-polarised, light settings) on 16 vCPUs, summing to 5.1 min.", "r²SCAN relaxation, 2 runs (18 atoms): 44 s (135 k-points, 5 steps) and 92 s (288 k-points, 4 steps) on 16 vCPUs (Intel Xeon).", "r²SCAN single point with band energies (18 atoms, 200 k-points, bands at 156 k-points): 2.1 min on 16 vCPUs (Intel Xeon).", "Together these used 2.6 vCPU-hours."]}}